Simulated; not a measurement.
{"formula": "BeSnAsP", "space_group": "I2_12_12_1", "property": "point defect", "of": {"defect": "Cr on Sn's site"}, "method": {"name": "HSE06 supercell at one k-point, with the atoms held where r²SCAN left them after a search in PBEsol, and corrected for its size", "program": "VASP 6.6.1, with our DFT code for the band gap and the permittivities, and pydefect 0.10.1 for the correction", "known_error": "Twelve levels of V to Ni in five semiconductors, none an oxide or halide, lay 0.2 eV too near the valence band on average and up to 0.75."}, "notes": ["Charges from +2 to −4 were calculated, in a supercell of 48 atoms whose images lie 10.3 Å apart. There, at one mean-value k-point, away from Γ, VASP relaxed 39 defect structures with PBEsol, and then, with r²SCAN, the best at each charge that the defect held. A relaxation stops, often at its first step in the second functional, once it is predicted to gain under 4 meV more in the first or 8 meV in the second, and that gain is counted. One that runs out of steps may have up to 50 meV left. The size correction (after Kumagai and Oba) uses a static permittivity of 12.4 to 12.6 by axis.", "Only the nearest neighbours are listed, so longer bonds may be left out."], "caution": "Some of these results are doubtful; see the notes after them.", "structure": {"cell": {"a": 5.509, "b": 5.508, "c": 11.087}, "sites": [["Be", "4c", 0, 0.25, 0.1321], ["Sn", "4c", 0, 0.25, 0.6268], ["As", "4b", 0.25, 0.443, 0], ["P", "4a", 0.2026, 0, 0.25]], "relaxed_in": "r²SCAN", "starting_structure": "a calculated one from the Open Quantum Materials Database"}, "values": {"host_band_gap_eV": 1.38, "stable_charges": [0, -1, -2], "transition_levels": [{"charges": "0/-1", "above_valence_band_eV": 0.42, "below_conduction_band_eV": 0.96}, {"charges": "-1/-2", "above_valence_band_eV": 1.2, "below_conduction_band_eV": 0.18}]}, "ground_state": {"method": "r²SCAN", "program": "our DFT code", "energy_above_hull_meV_per_atom": 8, "magnetic_order": "none"}, "notes_on_the_results": {"notes": ["VASP then ran HSE06 on four of the defect's structures and on the perfect cell, with the atoms held. Those are the states that were stable in r²SCAN or might become so, with any other spin that lay lowest in PBEsol but that neither of the two could hold, and the hybrid hasn't tested any other charge. The valence-band top is the perfect cell's highest level, moved by r²SCAN's step from its k-point to the true top, and the gap of 1.4 eV is HSE06's by our DFT code. These values leave out spin–orbit coupling, which narrows the ground state's gap by 0.04 eV.", "As the Fermi level rises through the gap, the defect's charge goes from 0 to −1, then −2. (0/−1) lies 0.42 eV above the valence-band top and 0.96 eV below the conduction-band bottom. (−1/−2) lies 1.20 eV above the valence-band top and 0.18 eV below the conduction-band bottom. No positive state was found to be stable in the gap.", "Counting from the valence-band top, the study from r²SCAN's energies, in the same gap, has (0/−1) at 0.67 eV.", "At a charge of 0, with two unpaired electrons and 78% of the atoms' spin on one Cr, it has 2 P at 2.35 Å and 2 As at 2.42 Å, where Sn had 2 P at 2.54 Å and 2 As at 2.59 Å. At a charge of −1, with three unpaired electrons and 86% of the atoms' spin on one Cr, it has 2 P at 2.38 Å and 2 As at 2.47 Å, where Sn had 2 P at 2.54 Å and 2 As at 2.59 Å. At a charge of −2, with four unpaired electrons and 91% of the atoms' spin on one Cr, it has 2 P at 2.41 Å and 2 As at 2.53 Å, where Sn had 2 P at 2.54 Å and 2 As at 2.59 Å.", "In HSE06 some of the charge is in a band at a charge of +2, so that state is left out.", "Where Cr has a partly filled d or f shell, its levels are less sure, since its structures and spins come from semilocal functionals, and a hybrid too can misplace such a shell. That near the conduction-band bottom, and at so high a charge, (−1/−2) may not lie in the gap at all, given the error of the correction for the cell's size.", "The remaining notes are on the crystal's structure and ground state.", "At its size, the gap in r²SCAN is typically 20 to 40% too narrow, by our tests, and can be under half the real one."]}, "run_times": {"this_property": ["Our DFT code, r²SCAN single point (8 atoms, 48 k-points): 8 s on 4 vCPUs (AMD EPYC).", "Our DFT code, HSE06 single point with band energies (8 atoms, 5×5×5 k-mesh, bands at 4 k-points): 99 s on 16 vCPUs (AMD EPYC).", "Our DFT code, r²SCAN single point with band energies (8 atoms, 128 k-points, bands at 4 k-points): 10 s on 4 vCPUs (AMD EPYC).", "Our DFT code, r²SCAN DFPT Γ-point phonons, permittivity and Born charges with their ground state (8 atoms, 128 k-points, 432-point k-mesh for the density and further k-points of its own for the field's response): 3.2 min on 16 vCPUs (AMD EPYC).", "pydefect, finite-size charge corrections, 43 runs: 2 to 3 s each on 4 vCPUs, summing to 88 s.", "Its runs, timed or not, include those on the perfect crystal, and the semilocal search for the defect's structures."]}}